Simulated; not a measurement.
{"formula": "CsNaBr2", "space_group": "P4/nmm", "property": "electric field gradients and quadrupole couplings", "method": {"name": "r²SCAN+rVV10", "program": "dft", "known_error": "In our tests on 74 crystals, 83 quadrupole couplings of various elements lay typically 10% from the measured ones, and within 25% four times in five, though small ones can be far off."}, "notes": ["The gradients are for atoms at rest. Vzz is the tensor's principal value of largest size. A coupling is the size of eQVzz/h, for the isotope's tabulated quadrupole moment Q (Stone, IAEA, INDC(NDS)-0833, 2021). A site's number counts its element's sites in the structure's order.", "The remaining notes are on the crystal's structure and ground state.", "The gap of a halide in r²SCAN+rVV10 is typically 25 to 35% too narrow, by our tests."], "values": {"sites": {"Cs": {"Vzz_1e21_V_per_m2": 0.25, "asymmetry": 0.0, "isotope": "133Cs", "quadrupole_coupling_size_MHz": 0.021, "highest_NQR_line_MHz": 0.004}, "Na": {"Vzz_1e21_V_per_m2": 0.031, "asymmetry": 0.0, "isotope": "23Na", "quadrupole_coupling_size_MHz": 0.079, "highest_NQR_line_MHz": 0.039}, "Br1": {"Vzz_1e21_V_per_m2": 2.15, "asymmetry": 0.0, "Vzz_axis": "along c", "isotope": "79Br", "quadrupole_coupling_size_MHz": 16.1, "highest_NQR_line_MHz": 8.04}, "Br2": {"Vzz_1e21_V_per_m2": 0.79, "asymmetry": 0.0, "Vzz_axis": "along c (towards a neighbouring Na)", "isotope": "79Br", "quadrupole_coupling_size_MHz": 5.9, "highest_NQR_line_MHz": 2.95}}}, "structure": {"origin_choice": 2, "cell": {"a": 5.36, "c": 10.301}, "sites": [["Cs", "2c", 0.25, 0.25, 0.3033], ["Na", "2c", 0.25, 0.25, 0.9112], ["Br", "2a", 0.75, 0.25, 0], ["Br", "2c", 0.25, 0.25, 0.6454]], "relaxed_in": "r²SCAN+rVV10", "starting_structure": "a calculated one from the Alexandria database"}, "ground_state": {"method": "r²SCAN+rVV10", "program": "dft", "energy_above_hull_meV_per_atom": 55, "magnetic_order": "none"}, "notes_on_the_results": {"notes": ["By Löwdin's projections, Br1's p orbital along the axis of Vzz holds 1.88 electrons, and the two across it 1.90 each on average; Br2's p orbital along the axis of Vzz holds 1.85 electrons, and the two across it 1.85 each on average. These counts move charge from anions to cations, so they compare only between sites with like neighbours, and to about 0.03 electron. In our tests an imbalance of under 0.2 electron followed the gradient poorly."]}, "run_times": {"this_property": ["r²SCAN+rVV10 single point with electric field gradients (8 atoms, 128 k-points): 24 s on 4 vCPUs (Intel Xeon).", "r²SCAN+rVV10 single point (8 atoms, 128 k-points): 33 s on 4 vCPUs (Intel Xeon).", "Together these used 3.8 vCPU-minutes."]}}